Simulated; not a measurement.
{"formula": "Co2TiSi", "space_group": "Fm-3m", "property": "relaxed structure and ground state", "method": {"name": "r²SCAN+rVV10", "program": "dft", "in_general": "The crystal is relaxed with density functional theory in a plane-wave PAW code, using r²SCAN+rVV10, with spin. That is r²SCAN, a meta-GGA functional, with the nonlocal rVV10 term for dispersion forces. DFT starts from a learned potential's guess (PET-MAD or PET-OMat) where that lies near the starting structure, and from the starting structure too where the guess goes far. A few collinear magnetic orders are tried wherever a moment survives, and the relaxation keeps the starting symmetry unless such an order lowers it. All this is at 0 K, for perfectly ordered crystals, without zero-point energy, spin–orbit coupling or a Hubbard U.", "caveats": ["r²SCAN puts the magnetic metals Cr, Fe and Co too low in energy beside many of their compounds, so one that has been made can seem unstable, most of all where that element is among its competing phases. In our tests, the formation energies of CoSb, Co₂P, Zr₂Co, HfCo₂, FeGe, FeSi and Cr₃Si lay about 0.1 to 0.2 eV per atom above measured ones, but those of Pt's alloys with Cr or Fe (CrPt₃, FePt, FePt₃ and Fe₃Pt) lay about as far below."]}, "notes": ["r²SCAN puts the magnetic metals Cr, Fe and Co too low in energy beside many of their compounds, so one that has been made can seem unstable, most of all where that element is among its competing phases. In our tests, the formation energies of CoSb, Co₂P, Zr₂Co, HfCo₂, FeGe, FeSi and Cr₃Si lay about 0.1 to 0.2 eV per atom above measured ones, but those of Pt's alloys with Cr or Fe (CrPt₃, FePt, FePt₃ and Fe₃Pt) lay about as far below."], "values": {"volume_Å3_per_atom": 11.58, "density_g_per_cm3": 6.95, "formation_energy_eV_per_atom": -0.701, "cohesive_energy_eV_per_atom": 5.63, "band_gap_eV": 0.0, "magnetic_order": "ferromagnetic", "net_spin_moment_μB_per_formula_unit": 2.0, "largest_atomic_spin_moment_μB": 1.17}, "structure": {"cell": {"a": 5.701}, "sites": [["Co", "8c", 0.25, 0.25, 0.25], ["Ti", "4a", 0, 0, 0], ["Si", "4b", 0.5, 0.5, 0.5]], "relaxed_in": "r²SCAN+rVV10", "starting_structure": "a calculated one from the Materials Project", "before_relaxation": {"space_group": "Fm-3m", "cell": {"a": 5.716}, "sites": [["Co", "8c", 0.25, 0.25, 0.25], ["Ti", "4a", 0, 0, 0], ["Si", "4b", 0.5, 0.5, 0.5]]}}, "notes_on_the_results": {"notes": ["Relaxed Co₂TiSi: space group Fm-3m, 4 atoms in the primitive cell, 11.58 Å³ per atom, 6.95 g/cm³", "Neighbours: Co has 4 Ti at 2.47 Å, 4 Si at 2.47 Å and 6 Co at 2.85 Å. Ti has 8 Co at 2.47 Å and 6 Si at 2.85 Å. Si has 8 Co at 2.47 Å and 6 Ti at 2.85 Å.", "Formation energy: −0.701 eV per atom, from ferromagnetic fcc Co (space group Fm-3m, lower in r²SCAN+rVV10 than its usual form), ω-Ti (space group P6/mmm, lower in r²SCAN+rVV10 than its usual form) and Si (space group Fd-3m).", "Cohesive energy: 5.63 eV per atom, from free atoms. The elements' own are Co 4.99, Ti 4.92, Si 4.82. The calculated values leave out spin–orbit coupling, which lowers the cohesive energy of this crystal by 0.06 eV per atom, to 5.57. That estimate has only the changes in the elements' own cohesive energies.", "Magnetism: ferromagnetic, with a net moment of 2.00 μB per formula unit (μ₀M = 0.503 T). The moments within atomic spheres, whose radii are about 0.4 of each atom's shortest bond and so grow with it, are Co 1.17, Ti −0.12 μB.", "This is the lowest state found from eight collinear starts. On the structure relaxed from parallel spins, rougher runs with fewer k-points give the states these energies in meV per Co, by the share of Co–Co pairs that are opposed: parallel, 0; 1/6 at 2.85 Å, +75; 1/3 at 2.85 Å, +143; half at 2.85 Å, +154; all at 2.85 Å (0.2 μB on Co), +336. With each relaxed and with the full k-points, the best other state of short period lies 144 meV per Co higher. An order that turns over less often, as with two layers up and two down, or unevenly, as with one spin in four, lies closer to parallel spins, at +75 meV per Co in the rougher runs, but isn't counted as the best other state. The list leaves out further states, from +187 up.", "Band gap (r²SCAN+rVV10): none, so it is a metal. Its electrons could fill whole bands, but these overlap the next by at least 0.95 eV. The density of states at the Fermi level, averaged over about 0.1 eV, is 0.20 per eV per atom. Its spin polarisation is 100%, in favour of the majority spin. It is a half-metal: the minority spin has a gap of 1.28 eV, with the Fermi level 0.64 eV above the gap's lower edge."]}, "run_times": {"this_calculation": ["r²SCAN+rVV10 single point, 8 runs: from 3 s (4 atoms, 9×9×9 k-mesh, light settings) to 8 s (8 atoms, 432 k-points, spin-polarised, light settings) on 4 vCPUs, summing to 46 s.", "r²SCAN+rVV10 single point, 3 runs (spin-polarised): from 6 s (16 atoms, 216 k-points, light settings) to 9 s (8 atoms, 864 k-points) on 16 vCPUs, summing to 21 s.", "r²SCAN+rVV10 relaxation (4 atoms, 9×9×9 k-mesh, spin-polarised, 5 steps): 10 s on 4 vCPUs (Intel Xeon).", "r²SCAN+rVV10 relaxation, 4 runs (spin-polarised): from 7 s (4 atoms, 17×17×17 k-mesh, 4 steps) to 14 s (8 atoms, 864 k-points, 4 steps) on 16 vCPUs, summing to 43 s.", "r²SCAN+rVV10 single point (4 atoms, 9×9×9 k-mesh, spin-polarised, light settings): 8 s on 4 vCPUs (AMD EPYC).", "r²SCAN+rVV10 single point with band energies, 2 runs (4 atoms, 17×17×17 k-mesh, spin-polarised): 8 s (bands at 5 k-points) and 11 s (bands at 145 k-points) on 4 vCPUs (Intel Xeon).", "Together these used 23 vCPU-minutes."]}}